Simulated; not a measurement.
{"formula": "Zn2Sn2AsP3", "space_group": "C2", "property": "spontaneous polarisation and its reversal", "method": {"name": "r²SCAN, with a search for a non-polar structure from which the Berry phase could be followed, at 0 K", "program": "The DFT code, with our own scripts for that search", "known_error": "The error of these figures isn't known, since our tests against measurement counted no such run."}, "notes": ["Of six far references that were found, DFT was given only the two that a learned potential, PET-OMat, chose after relaxing each itself. No value here is the potential's.", "The search can miss a real ferroelectric, as in our tests it did NaNO₂, which reverses by turning its groups.", "The values leave out spin–orbit coupling."], "caution": "Some of these results are doubtful; see the notes after them.", "values": {"spontaneous_polarisation_μC_per_cm2": null, "switching_barrier_upper_bound_meV_per_atom": null, "polar_well_depth_upper_bound_meV_per_atom": null, "ideal_switching_field_upper_bound_MV_per_cm": null}, "structure": {"cell": {"a": 12.781, "b": 5.695, "c": 5.71, "beta": 116.55}, "sites": [["Zn", "4c", 0.1293, 0, 0.8695], ["Sn", "4c", 0.1256, 0.512, 0.379], ["As", "2a", 0, 0.229, 0], ["P", "2b", 0, 0.7797, 0.5], ["P", "4c", 0.2501, 0.2582, 0.7693]], "relaxed_in": "r²SCAN", "starting_structure": "a calculated one from the Open Quantum Materials Database"}, "ground_state": {"method": "r²SCAN", "program": "dft", "energy_above_hull_meV_per_atom": 3, "magnetic_order": "none"}, "notes_on_the_results": {"notes": ["This run failed a check, so its figures are only in these notes, as calculated, and aren't given as values. The non-polar structure that was found is so distant that, without a firm path to it, it says little of the polar well.", "No polarisation or barrier is given. The reference is a non-polar structure halfway to the reversed crystal, but it has no gap, or one under 0.15 eV, in r²SCAN (whose gaps are usually too narrow). Each atom is taken straight to a nearby place of its kind in the reversed copy, so routes on which a group turns far, and most on which layers slide, aren't tried.", "Relaxed with its symmetry held, the reference has space group C2/m, and came out 388 meV per atom above the crystal.", "With its own axes and origin, it has a = 8.943 Å, b = 7.312 Å, c = 5.813 Å and beta = 124.92°, with Zn at 4e (0.25, 0.25, 0), Sn at 4f (0.25, 0.25, 0.5), As at 2a (0, 0, 0), P at 2c (0, 0, 0.5) and P at 4i (0.4672, 0, 0.1542).", "Another reference, in space group Immm, lies 551 meV per atom above the crystal. It gives no polarisation, since it has no gap, or one under 0.15 eV, in r²SCAN (whose gaps are usually too narrow).", "The reference lies so high that it says little of how firmly the crystal is polar, and no depth is given for the polar well.", "The search found only far references, which take a large shear, or a shift of over 1.2 Å for some atom or 0.56 Å as a root mean square. A real crystal may well not switch by so long a route.", "The remaining notes are on the crystal's structure and ground state.", "At its size, the gap in r²SCAN is typically 20 to 40% too narrow, by our tests, and can be under half the real one."]}, "run_times": {"this_property": ["The learned potential PET-OMat, screening of polarisation-switching paths (8 atoms, 6 paths): 18 s on 4 vCPUs (Intel Xeon).", "r²SCAN relaxation, 5 runs (8 atoms): from 10 s (240 k-points, 6 steps) to 28 s (576 k-points, 7 steps) on 16 vCPUs (AMD EPYC), summing to 88 s.", "r²SCAN relaxation (8 atoms, 120 k-points, 15 steps): 36 s on 4 vCPUs (AMD EPYC).", "Together these used 27 vCPU-minutes."]}}